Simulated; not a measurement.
{"formula": "BaPdTe", "space_group": "P-6m2", "property": "band gap", "method": {"name": "HSE06, without phonons or spin–orbit coupling, but for the values that name the coupling", "program": "dft", "known_error": "In our tests on nine compounds of Pd, Pt or Ir without moments, none an oxide, fluoride or chloride, HSE06 missed the measured gap by 0.3 eV on average, either way."}, "notes": ["HSE06's band edges were sought on its k-mesh, at points where the ground state's bands lie at or near their edges, and where its own levels pointed to a narrower gap. So a place that symmetry doesn't fix is usually taken from those bands, and is only rough.", "The change that spin–orbit coupling makes to the gap is from HSE06 made self-consistent with it.", "Coordinates of k are in the reciprocal axes of the conventional cell."], "structure": {"cell": {"a": 4.702, "c": 13.558}, "sites": [["Ba", "1a", 0, 0, 0], ["Ba", "2g", 0, 0, 0.3336], ["Pd", "1d", "1/3", "2/3", 0.5], ["Pd", "2i", "2/3", "1/3", 0.165], ["Te", "1f", "2/3", "1/3", 0.5], ["Te", "2h", "1/3", "2/3", 0.1684]], "relaxed_in": "r²SCAN+rVV10", "starting_structure": "a calculated one from the Alexandria database"}, "values": {"band_gap_eV": 0.61, "gap_type": "indirect", "valence_top_at": "A", "conduction_bottom_at": "L", "least_direct_gap_eV": 0.79, "least_direct_gap_at": "near k = (0, 0, 0.25)", "band_gap_with_spin_orbit_eV": 0.51, "least_direct_gap_with_spin_orbit_eV": 0.7}, "ground_state": {"method": "r²SCAN+rVV10", "program": "dft", "energy_above_hull_meV_per_atom": 50, "band_gap_eV": 0.21, "band_gap_with_spin_orbit_eV": 0.14, "magnetic_order": "none"}, "notes_on_the_results": {"notes": ["The coupling changes the ground state's gap by at most a third, and on average narrows its direct gaps by under a third of the least one, so the bands are taken not to be inverted by it."]}, "run_times": {"this_property": ["HSE06 single point with band energies, 4 runs (9 atoms): from 22 s (50 k-points, bands at 4 k-points) to 67 s (72 k-points, bands at 5 k-points) on 16 vCPUs (Intel Xeon), summing to 2.5 min.", "HSE06 single point, 2 runs (9 atoms): 17 s (50 k-points) and 42 s (72 k-points) on 16 vCPUs (Intel Xeon).", "HSE06+SOC single point with band energies, 2 runs (9 atoms, 50 k-points): 3.2 min (bands at 2 k-points) and 5.6 min (bands at 5 k-points) on 32 vCPUs (Intel Xeon).", "Together these used 5.6 vCPU-hours."]}}